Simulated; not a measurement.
{"formula": "NbO(PO4)", "space_group": "Pna2_1", "property": "Bader charges", "method": {"name": "r²SCAN, with Bader's analysis of the density", "program": "our DFT code", "known_error": "In our tests on over 100 crystals, our DFT code's and VASP's mean charges of an element differed by 0.01 e in the median, and by about 0.3 e at most, in perchlorates, where our DFT code's match a calculation with all the electrons."}, "notes": ["Sites are numbered by element in the order of the structure's list, and are given only where an element's atoms differ by 0.05 e or more.", "A Bader charge is not an oxidation state: in a salt it's usually smaller, and in an alloy it also counts how the atoms share the space.", "Our own script averages the atoms' charges, and gives any maximum of the density on a bond between two like atoms of a non-metal or metalloid to those atoms.", "The remaining notes are on the crystal's structure and ground state.", "The gap in r²SCAN is typically 20 to 30% too narrow, by our tests."], "structure": {"cell": {"a": 11.329, "b": 6.703, "c": 5.35}, "sites": [["Nb", "4a", 0.0624, 0.1676, 0], ["P", "4a", 0.154, 0.4716, 0.4895], ["O", "4a", 0.005, 0.017, 0.2723], ["O", "4a", 0.082, 0.6652, 0.5008], ["O", "4a", 0.1221, 0.3363, 0.7078], ["O", "4a", 0.1329, 0.3696, 0.2394], ["O", "4a", 0.2147, 0.0272, 0.0063]], "relaxed_in": "r²SCAN", "starting_structure": "a calculated one from the Materials Project"}, "values": {"mean_charges_e": {"Nb": 3.02, "P": 3.93, "O": -1.39}, "charges_of_unlike_sites_e": {"O1": -1.09, "O2": -1.45, "O3": -1.48, "O4": -1.48, "O5": -1.44}, "mean_basin_volumes_Å3": {"Nb": 8.9, "P": 2.8, "O": 16.5}}, "ground_state": {"method": "r²SCAN", "program": "our DFT code", "energy_above_hull_meV_per_atom": 0, "magnetic_order": "none"}, "notes_on_the_results": {"notes": ["The basins leave out 7% of the cell, where the density is under 0.001 electrons per bohr³."]}, "run_times": {"this_property": ["Our DFT code, r²SCAN single point with Bader charges (28 atoms, 108 k-points): 23 s on 16 vCPUs (AMD EPYC)."]}}